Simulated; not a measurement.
{"formula": "Zr3Al", "space_group": "Pm-3m", "property": "the elastic constants, and the bulk, shear and Young's moduli, in HSE06", "method": {"name": "small strains in HSE06, starting from the crystal as relaxed in HSE06", "program": "dft", "run_in": "HSE06", "as_run": ["The DFT code strained the relaxed crystal in HSE06. Its stresses are corrected for a coarse k-mesh by runs of r²SCAN. r²SCAN has next to no gap there, so that correction is rough."], "in_general": "The crystal is relaxed in HSE06, with D3 dispersion if its ground state is in HSE06+D3 or has layers, chains or molecules, and strained slightly along each independent direction, in its magnetic order. Each cell's atoms are relaxed on a coarse k-mesh, and r²SCAN's change of stress on a fine one corrects for that, except in magnetic, correlated or nearly gapless insulators. The moduli are Hill's means at 0 K. The DFT code relaxes the crystal and each strained cell's atoms, and gives the stresses. Our own scripts combine them and fit the constants.", "caveats": ["Those differ slightly, which adds to the error of any difference between the runs, and can by itself fail a check."]}, "caution": "Some of these results are doubtful; see the notes after them.", "values": {"bulk_modulus_in_HSE06_in_GPa": 104, "shear_modulus_in_HSE06_in_GPa": 63, "Young's_modulus_in_HSE06_in_GPa": 157}, "structure": {"cell": {"a": 4.369}, "sites": [["Zr", "3c", 0, 0.5, 0.5], ["Al", "1a", 0, 0, 0]], "relaxed_in": "HSE06", "starting_structure": "a calculated one from the Materials Project"}, "notes_on_the_results": {"notes": ["The DFT code strained the relaxed crystal in HSE06. Its stresses are corrected for a coarse k-mesh by runs of r²SCAN. r²SCAN has next to no gap there, so that correction is rough.", "Elastic constants in GPa (atoms relaxed under strains of about 2%): C₁₁ = 162, C₁₂ = 74.4, C₄₄ = 80.3.", "A polycrystal, by Hill's mean: bulk modulus 104 GPa, shear modulus 62.9 GPa, Young's modulus 157 GPa, Poisson's ratio 0.25.", "With 500 k-points on the coarse mesh in place of 256, the bulk and shear moduli are 104 and 63.1 GPa, and single strains' stiffnesses move by up to 1%.", "Held at the hybrid's lattice and not its own, and with its atoms relaxed, r²SCAN gives a bulk modulus of 104 GPa and a shear modulus of 59.8 GPa."], "on_the_method": {"caveats": ["With 500 k-points on the coarse mesh in place of 256, the bulk and shear moduli are 104 and 63.1 GPa, and single strains' stiffnesses move by up to 1%."]}}, "run_times": {"this_calculation": ["r²SCAN relaxation in a fixed cell for the elastic constants, 3 runs (4 atoms, 17×17×17 k-mesh, 1 step): 4 to 21 s each on 16 vCPUs, summing to 35 s.", "HSE06 relaxation in a fixed cell for the elastic constants, 2 runs (4 atoms, 256 k-points, 1 step): 18 to 34 s each on 16 vCPUs.", "r²SCAN single point for the elastic constants, 4 runs (4 atoms): from 5 s (256 k-points) to 7 s (500 k-points) on 4 vCPUs (AMD EPYC), summing to 24 s.", "r²SCAN single point for the elastic constants, 2 runs (4 atoms, 17×17×17 k-mesh): 11 to 15 s each on 16 vCPUs (Intel Xeon).", "HSE06 single point for the elastic constants, 2 runs (4 atoms, 500 k-points): 42 to 65 s each on 16 vCPUs.", "Together these used 60 vCPU-minutes."]}}